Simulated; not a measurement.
{"formula": "EuO2", "space_group": "C2/m", "property": "altermagnetism and spin splitting", "method": {"name": "r²SCAN", "program": "dft", "known_error": "Its classing of a given order agreed with a second analysis for all 137 antiferromagnets in our tests, so it is as sure as the calculated order and structure."}, "notes": ["These values belong to the calculated collinear order, which may well not be the real one, and another order would have others.", "The remaining notes are on the crystal's structure and ground state.", "r²SCAN puts Eu's filled 4f levels too high, which narrows the gap of a compound of divalent Eu or closes it, and its volume can be 5% too small. It also binds trivalent Eu too weakly, by about 0.6 eV for each Eu atom beyond its usual error, in our test against measurement.", "Beside the open 4f shell of trivalent Ce, Eu or Yb, the gap in r²SCAN usually opens at the 4f levels, and was 4 to 8 times too narrow in our tests on five oxides.", "r²SCAN can choose the wrong magnetic order, or give one to a crystal that really has none."], "caution": "The crystal's structure or ground state is in some doubt; see the notes after the results.", "values": {"is_altermagnet": false, "largest_spin_moment_within_a_sphere_μB": 5.98}, "structure": {"cell": {"a": 6.521, "b": 3.978, "c": 6.408, "beta": 98.37}, "sites": [["Eu", "4i", 0.2032, 0, 0.2292], ["O", "4i", 0.1512, 0, 0.86], ["O", "4i", 0.4237, 0, 0.5737]], "relaxed_in": "r²SCAN", "starting_structure": "a guess, made by putting other elements into another crystal's structure, and relaxing or resizing it with learned potentials"}, "ground_state": {"method": "r²SCAN", "program": "dft", "energy_above_hull_meV_per_atom": 0, "magnetic_order": "antiferromagnetic", "kind_of_order_is_decided_in_this_method": false}, "notes_on_the_results": {"notes": ["In the calculated order, spins are parallel out to 3.82 Å, and opposed in half of the Eu–Eu pairs at 3.97 Å and in all at 4.66 Å. The real crystal's pattern can be another.", "It isn't an altermagnet, since a translation takes one spin's atoms to the other's, which makes the two spins' bands the same at every k-point. None of the orders that were searched is one.", "The remaining notes are on the crystal's structure and ground state.", "Its Eu has a moment of about 6 μB, which marks it as trivalent, or nearly so. The real trivalent ion has no moment in its ground state, since its orbital moment, which is left out here, cancels its spin. r²SCAN also puts its one empty majority-spin 4f level at or just above the Fermi level, which closes any real gap or makes it far too narrow.", "The magnetic order is undecided, since the lowest states are too close to rank with confidence.", "The gap depends on the order: in r²SCAN and on the same k-points, another state, with a net moment of 6.0 μB per formula unit, has a gap that is 0.21 eV narrower."]}}